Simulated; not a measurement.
{"series": "Knocking atoms off Si(111), with one H on each top Si atom, then modified (H replaced by Cl: 1 in the cell, or 0.9 per nm²), along the normal", "what_changes": "the kicked atoms", "about": "These values are gathered from the members' own records, and the series may have further members that aren't given here. A pair of members is compared in the methods that have both. The methods disagree on it if two put it in opposite orders, each by more than any stated margin, and it's otherwise too close to tell if one is within that margin. Signs are counted likewise. A percentage is null where the mean size is within the margin. Agreement between methods doesn't show that they're right.", "quantities": [{"quantity": "the least kick that takes it off, in eV", "methods_and_checks": ["Molecular dynamics in r²SCAN in VASP, on few k-points, with each threshold found to within 3%. Where surfaces are compared, each has one site, chosen for its few bonds to the host, and beside a foreign atom if any is. It needn't be the easiest site. A group's atoms all get the same velocity, and the threshold for a recoil of just one of them could be quite different. A sample was searched again in other functionals. Three thresholds in r²SCAN were checked against electron-beam damage. A threshold's largest part is the energy to free an atom, which was checked by 24 elements' cohesive energies, without zero-point or spin–orbit terms. In r²SCAN those are a mean of 0.36 eV (6%) off, and the differences between elements 0.51 eV (25%), of which 94% have the right sign. The three thresholds meet the marks that were set beforehand, but those differences miss theirs, of 20%, so a comparison between elemental solids is rough."], "members": [{"member": "Cl from atom 70, with 1 bond to Si", "r²SCAN": 4.76}, {"member": "SiCl from atom 56, with 3 bonds to Si", "r²SCAN": 9.27}]}, {"quantity": "the frozen removal energy, in eV", "methods_and_checks": ["In VASP, on few k-points. The energy to take the kicked atoms far away with every atom frozen, theirs and the slab's, as single points on the r²SCAN structure. The slab and the free atoms are each neutral, and each the lowest that a few starting spins led to. The other methods start from r²SCAN's electronic states, and only rVV10 has long-range dispersion. Nothing relaxes, so it's more than a desorption energy. It can't be measured."], "members": [{"member": "Cl from atom 70, with 1 bond to Si", "r²SCAN": 4.16, "r²SCAN+rVV10": 4.26, "PBEsol": 4.43, "RPBE": 3.91, "HSE06": 4.17}, {"member": "SiCl from atom 56, with 3 bonds to Si", "r²SCAN": 6.3, "r²SCAN+rVV10": 6.54, "PBEsol": 6.13, "RPBE": 5.36, "HSE06": 6.43}], "agreement": {"margin": 0.1, "all methods": {"on_each_member's_sign": {"agree": 2, "disagree": 0}, "on_each_pair's_order": {"agree": 1, "disagree": 0}}, "r²SCAN+rVV10 against r²SCAN": {"on_each_member's_sign": {"agree": 2, "disagree": 0}, "on_each_pair's_order": {"agree": 1, "disagree": 0}, "mean_difference": 0.17, "mean_absolute_difference_as_percent_of_the_mean_size": 3.3, "mean_absolute_difference_in_changes_between_members_as_percent_of_their_mean_size": 6.5}, "PBEsol against r²SCAN": {"on_each_member's_sign": {"agree": 2, "disagree": 0}, "on_each_pair's_order": {"agree": 1, "disagree": 0}, "mean_difference": 0.05, "mean_absolute_difference_as_percent_of_the_mean_size": 4.2, "mean_absolute_difference_in_changes_between_members_as_percent_of_their_mean_size": 20.6}, "RPBE against r²SCAN": {"on_each_member's_sign": {"agree": 2, "disagree": 0}, "on_each_pair's_order": {"agree": 1, "disagree": 0}, "mean_difference": -0.595, "mean_absolute_difference_as_percent_of_the_mean_size": 11.4, "mean_absolute_difference_in_changes_between_members_as_percent_of_their_mean_size": 32.2}, "HSE06 against r²SCAN": {"on_each_member's_sign": {"agree": 2, "disagree": 0}, "on_each_pair's_order": {"agree": 1, "disagree": 0}, "mean_difference": 0.07, "mean_absolute_difference_as_percent_of_the_mean_size": 1.3, "mean_absolute_difference_in_changes_between_members_as_percent_of_their_mean_size": 5.6}}}]}